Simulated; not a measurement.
{"formula": "Pb0.875V0.125O", "space_group": "P4/nmm", "property": "random alloy", "of": {"alloy": "Pb1-xVxO", "x": 0.125}, "method": {"name": "r²SCAN+rVV10 on a special quasirandom cell of 64 atoms, at 0 K and without the entropy of mixing", "program": "The DFT code, and icet 4.0 for the arrangement", "known_error": "We have no test on such alloys, and in our tests on eight alloys of two metals, the mixing energy missed the measured or fitted one by 17 meV per atom on average, and by 48 in Cu–Au."}, "notes": ["The cell's spins were started in the antiferromagnetic order that was found for VO. No other start was tried, so a lower state may exist, and a real alloy's spins may be disordered. The mixing energy is taken from each end member's own lowest state, which for PbO has no moments.", "In our tests on metals, r²SCAN made strong magnets' moments 14% too large on average, and gave moments to many that have no magnetic order, which can also shift a mixing energy.", "Without a U, r²SCAN's gap in a compound with moments on an open d shell can be several times too narrow, or missing.", "The cell holds only 4 V atoms, so it is a rough stand-in for a random alloy.", "The distances are means over each shared site's 4 nearest atoms.", "The formation energy is relative to fcc Pb, bcc V and O₂ molecules."], "caution": "Some of these results are doubtful; see the notes after them.", "structure": {"origin_choice": 2, "cell": {"a": 3.96, "c": 4.916}, "sites": [[{"Pb": 0.875, "V": 0.125}, "2c", 0.25, 0.25, 0.2262], ["O", "2a", 0.75, 0.25, 0]], "relaxed_in": "r²SCAN+rVV10", "starting_structure": "one between the relaxed PbO and VO, both begun in the structure of PbO, which is a measured one from the Crystallography Open Database"}, "values": {"mixing_energy_meV_per_atom": 16.3, "interaction_parameter_eV_per_shared_site": 0.299, "formation_energy_eV_per_atom": -1.327, "net_spin_moment_μB_per_atom": null, "mean_sizes_of_spin_moments_in_atomic_spheres_μB": {"V": 1.77}, "density_g_per_cm3": 8.79, "volume_Å3_per_atom": 19.25, "volume_above_vegards_law_percent": 2.3, "mean_nearest_neighbour_distances_Å": {"Pb–O": 2.32, "V–O": 1.99}}, "ground_state": {"method": "r²SCAN+rVV10", "program": "dft", "energy_above_hull_meV_per_atom": 171}, "notes_on_the_results": {"notes": ["The cell has no gap in r²SCAN+rVV10, so HSE06 wasn't run.", "By a learned potential, VO would distort in this structure and gain 103 meV per atom. Its energy and volume leave that out, while the alloy's cell was free to distort, so the mixing energy may be too low, and the departure from Vegard's law may be the distortion's.", "Among measured and predicted phases the hull is of Pb4V2O9 (Pnma), PbO (P4/nmm) and Pb, and lies 155 meV per atom below the end members in this structure, from which the mixing energy is taken.", "The mixing energy takes the end members on the cell's own k-points, and would be 16.3 meV per atom with them on their usual meshes. In our tests on small cells of metals, the k-points left errors of up to 4 meV per atom in the mixing energy.", "The cell's net moment of 0.09 μB per atom doesn't count as a value, since it depends on how this one arrangement shares the atoms between the two directions of spin.", "Two V atoms in the cell lie only 3.00 Å apart, against 3.63 for the nearest two of Pb, so its values may be those of bonded pairs.", "The structure is the supercell's average, in PbO's symmetry, and the atoms lie up to 0.64 Å from its sites. A learned potential took the relaxation's first steps, and DFT finished it."]}, "run_times": {"this_property": ["r²SCAN+rVV10 single point, 2 runs (4 atoms): 2 s (72 k-points) and 3 s (96 k-points, spin-polarised) on 4 vCPUs (AMD EPYC).", "r²SCAN+rVV10 relaxation, 3 runs (4 atoms): from 3 s (108 k-points, 4 steps) to 4 s (490 k-points, 2 steps) on 4 vCPUs (AMD EPYC), summing to 11 s.", "r²SCAN+rVV10 single point with band energies, 2 runs (4 atoms, 108 k-points): 3 s (bands at 13 k-points) and 5 s (bands at 89 k-points) on 4 vCPUs (AMD EPYC).", "r²SCAN+rVV10+SOC single point with band energies (4 atoms, 72 k-points, bands at 13 k-points): 3 s on 4 vCPUs (AMD EPYC).", "The learned potential PET-OMat, first guess at the structure, which DFT may not use (4 atoms): 10 s on 4 vCPUs (AMD EPYC).", "r²SCAN+rVV10 single point, 34 runs: from 5 s (4 atoms, 384 k-points, light settings) to 25 s (4 atoms, 1,920 k-points) on 4 vCPUs (AMD EPYC), summing to 4.3 min.", "r²SCAN+rVV10 single point, 5 runs (spin-polarised): from 5 s (8 atoms, 800 k-points) to 14 min (64 atoms, 120 k-points) on 16 vCPUs (AMD EPYC), summing to 15 min.", "r²SCAN+rVV10 relaxation, 11 runs (spin-polarised): from 7 s (8 atoms, 392 k-points, 4 steps) to 10 min (64 atoms, 48 k-points, 5 steps) on 16 vCPUs (AMD EPYC), summing to 12 min.", "r²SCAN+rVV10 relaxation, 5 runs (4 atoms, spin-polarised): from 8 s (256 k-points, 2 steps) to 20 s (720 k-points, 7 steps) on 4 vCPUs (AMD EPYC), summing to 74 s.", "r²SCAN+rVV10 single point with band energies (8 atoms, 800 k-points, bands at 205 k-points, spin-polarised): 9 s on 16 vCPUs (AMD EPYC).", "The learned potential PET-OMat, relaxations of the shaken end members, with the choice of their supercell (64 atoms): 2.8 min on 4 vCPUs (AMD EPYC).", "icet and the learned potential PET-OMat, search for a special quasirandom structure, and its relaxation to start DFT from (64 atoms): 92 s on 4 vCPUs (AMD EPYC).", "r²SCAN+rVV10 relaxation, unconverged (64 atoms, 48 k-points, spin-polarised, 6 steps): 17 min on 16 vCPUs (AMD EPYC).", "Together these used 12 vCPU-hours.", "Of these, the runs added for a random alloy's supercell (methods run: r²SCAN+rVV10, a learned potential) used 12 vCPU-hours.", "A calculation may also rest on runs that weren't added for it.", "Its runs, timed or not, include those on its pure end members."]}}